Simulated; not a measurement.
{"formula": "YZr3F15", "space_group": "C2/c", "property": "band gap", "method": {"name": "HSE06, without phonons or spin–orbit coupling, but for the values that name the coupling", "program": "dft"}, "notes": ["Coordinates of k are in the reciprocal axes of the conventional cell."], "values": {"band_gap_eV": 8.13, "gap_type": "indirect", "valence_top_at": "Γ", "conduction_bottom_at": "zone-boundary point k = (0, 1, 0)", "least_direct_gap_eV": 8.16, "least_direct_gap_at": "Γ", "band_gap_with_spin_orbit_eV": 8.13}, "structure": {"cell": {"a": 10.419, "b": 12.389, "c": 8.096, "beta": 106.06}, "sites": [["Y", "4e", 0, 0.1779, 0.25], ["Zr", "4e", 0, 0.7535, 0.25], ["Zr", "8f", 0.2121, 0.4661, 0.3262], ["F", "4e", 0, 0.4678, 0.25], ["F", "8f", 0.0263, 0.2545, 0.003], ["F", "8f", 0.1263, 0.0631, 0.1481], ["F", "8f", 0.1414, 0.3639, 0.7794], ["F", "8f", 0.1418, 0.1317, 0.7797], ["F", "8f", 0.1493, 0.1022, 0.4707], ["F", "8f", 0.1535, 0.3091, 0.3177], ["F", "8f", 0.1648, 0.4843, 0.0543]], "relaxed_in": "r²SCAN", "starting_structure": "a calculated one from the Alexandria database"}, "ground_state": {"method": "r²SCAN", "program": "dft", "energy_above_hull_meV_per_atom": 1, "band_gap_eV": 6.57, "magnetic_order": "none"}, "notes_on_the_results": {"notes": ["Spin–orbit coupling doesn't change the gap in r²SCAN on this structure, and so is taken not to change HSE06's."], "on_the_method": {"known_error": "In our tests on 19 halides to which it gave over 6 eV, HSE06 was 2 eV narrower than the measured gap on average."}}, "run_times": {"this_property": ["HSE06 single point with band energies (38 atoms, 12 k-points, bands at 3 k-points): 40 s on 16 vCPUs (AMD EPYC).", "r²SCAN+SOC single point with band energies (38 atoms, 24 k-points, with a search for the band edges over many further k-points): 36 s on 16 vCPUs (AMD EPYC).", "Together these used 20 vCPU-minutes.", "Of these, the runs added for a study of the band edges with spin–orbit coupling (methods run: r²SCAN+SOC) used 9.6 vCPU-minutes.", "A calculation may also rest on runs that weren't added for it."]}}